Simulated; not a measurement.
{"formula": "Ga2Te3", "space_group": "Imm2", "property": "electronic permittivity and Born charges", "method": {"name": "HSE06 perturbation theory, with the ions held, on the structure from r²SCAN+rVV10", "program": "dft", "known_error": "In our tests of HSE06 on 19 crystals without moments, the electronic permittivity was typically 2% from the measured one, and at worst 35% too low."}, "notes": ["Those differ slightly, which adds to the error of any difference between the runs, and can by itself fail a check.", "The indices and the reflectance, at normal incidence, hold well below the gap and above the vibrations, and the polarisability is by Clausius and Mossotti's relation. A single permittivity is a mean over directions, and the single index and the reflectance follow from the mean electronic permittivity. The principal indices are listed lowest first, and the birefringence is their spread.", "Tensors have x along a and y in the plane of a and b, and a Born tensor is that of the atom at its site's listed position, with a row for each direction of the field. An element's sites are numbered in the structure's order.", "The structure's stability wasn't tested in HSE06.", "The values leave out spin–orbit coupling.", "The remaining notes are on the crystal's structure and ground state.", "Without spin–orbit coupling, a narrow gap in r²SCAN+rVV10 of a compound of Sb, Te, Hg or Tl can be too wide as well as too narrow."], "caution": "Some of these results are doubtful; see the notes after them.", "values": {"electronic_permittivity": 8.96, "refractive_index": 2.99, "principal_refractive_indices": [2.983, 2.992, 3.004], "birefringence": 0.021, "reflectance_below_the_gap": 0.249, "electronic_polarisability_Å3_per_formula_unit": 27.1, "electronic_permittivity_tensor": [[8.95, 0, 0], [0, 9.02, 0], [0, 0, 8.9]], "born_charges_e": [{"site": "Ga", "mean": 2.61, "tensor": [[2.74, 0, 0], [0, 2.65, -0.68], [0, 0.67, 2.44]]}, {"site": "Te1", "mean": -1.57, "tensor": [[-0.67, 0, 0], [0, -2.49, 0], [0, 0, -1.57]]}, {"site": "Te2", "mean": -1.82, "tensor": [[-2.41, 0, 0], [0, -1.41, -0.78], [0, -0.65, -1.66]]}]}, "structure": {"cell": {"a": 4.155, "b": 12.533, "c": 6.013}, "sites": [["Ga", "4d", 0, 0.1613, 0], ["Te", "2a", 0, 0, 0.2603], ["Te", "4d", 0, 0.3439, 0.2208]], "relaxed_in": "r²SCAN+rVV10", "starting_structure": "a calculated one from the Materials Project"}, "ground_state": {"method": "r²SCAN+rVV10", "program": "dft", "energy_above_hull_meV_per_atom": 11, "magnetic_order": "none"}, "notes_on_the_results": {"notes": ["The field's first k-mesh was too coarse, so HSE06's response is from a finer one.", "Where the gap without exact exchange is narrow or closed, as it is here, HSE06's electronic permittivity can be far off.", "The remaining notes are on the crystal's structure and ground state.", "The crystal lies 11 meV per atom above another structure of this formula, one from the Materials Project in space group Cc."]}, "run_times": {"this_property": ["HSE06 single point (5 atoms, 48 k-points): 15 s on 16 vCPUs (AMD EPYC).", "HSE06 DFPT permittivity and Born charges with their ground state (5 atoms, 48 k-points): 10 min on 16 vCPUs (AMD EPYC).", "r²SCAN DFPT permittivity and Born charges with their ground state (5 atoms, 48 k-points): 89 s on 4 vCPUs (AMD EPYC).", "r²SCAN DFPT permittivity and Born charges with their ground state (5 atoms, 243 k-points, further k-points of its own for the field's response): 45 s on 16 vCPUs (AMD EPYC).", "HSE06 DFPT permittivity and Born charges with their ground state (5 atoms, 243 k-points, further k-points of its own for the field's response): 4.0 min on 32 vCPUs (AMD EPYC).", "Together these used 5.3 vCPU-hours."]}}